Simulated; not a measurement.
{"formula": "LaZrNi2P2", "space_group": "P-3m1", "property": "Bader charges", "method": {"name": "r²SCAN, with Bader's analysis of the density", "program": "our DFT code", "known_error": "In our tests on over 100 crystals, our DFT code's and VASP's mean charges of an element differed by 0.01 e in the median, and by about 0.3 e at most, in perchlorates, where our DFT code's match a calculation with all the electrons."}, "notes": ["A Bader charge is not an oxidation state: in a salt it's usually smaller, and in an alloy it also counts how the atoms share the space.", "Our own script averages the atoms' charges, and gives any maximum of the density on a bond between two like atoms of a non-metal or metalloid to those atoms.", "Electrons between the atoms, as in an electride, count as an atom's unless the density has a maximum there."], "structure": {"cell": {"a": 3.848, "c": 7.895}, "sites": [["La", "1a", 0, 0, 0], ["Zr", "1b", 0, 0, 0.5], ["Ni", "2d", "1/3", "2/3", 0.284], ["P", "2d", "1/3", "2/3", 0.726]], "relaxed_in": "r²SCAN", "starting_structure": "a calculated one from the Alexandria database"}, "values": {"mean_charges_e": {"La": 1.48, "Zr": 1.76, "Ni": -0.45, "P": -1.17}, "mean_basin_volumes_Å3": {"La": 21.1, "Zr": 13.4, "Ni": 14.2, "P": 19.2}}, "ground_state": {"method": "r²SCAN", "program": "our DFT code", "energy_above_hull_meV_per_atom": 29, "magnetic_order": "none"}, "run_times": {"this_property": ["Our DFT code, r²SCAN single point with Bader charges (6 atoms, 1,125 k-points): 18 s on 4 vCPUs (AMD EPYC)."]}}